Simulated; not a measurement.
{"material": "amorphous TiO₂ on InAlAs₂", "family": "amorphous insulators on silicon, germanium and other cubic channels", "design": {"channel": "InAlAs2", "host": "Ti", "guest": null, "share": 0.1, "nitrogen": 0}, "what": "one periodic stack of amorphous TiO₂ and InAlAs₂(001), with two interfaces", "formula": "Al24In24Ti48As40O108", "method": "A stack is periodic, with two abrupt interfaces on InAlAs₂(001), and has no native oxide, interlayer, hydrogen or fixed charge. Both of the channel's faces end in Al and In. The insulator has just enough extra anions to take the electrons of the faces' cut bonds. The channel is an unstrained, ordered cell of eight atoms, and not a random alloy. The insulator was melted and quenched between the faces by the learned potential PET-MAD, with every mass set to 25 u, under restraints that keep the channel whole, its back bonds free of anions, the anions apart and the film unpolarised. Then r²SCAN relaxed it for up to about eight steps at one k-point, with the channel's inner planes held, and lined up the two sides by the potentials at their atoms. The insulator's edges are medians over 6 cells of the glass alone, which PET-MAD quenched and r²SCAN relaxed. They are from PBE0 with 1/ε∞ of exact exchange, in one snapshot of PET-MAD's zero-point and 300 K vibrations. The channel's edges are HSE06's at r²SCAN's lattice, with the valence edge raised as spin–orbit coupling raises r²SCAN's. The code is our DFT code, but for the channel's lattice and spin–orbit shift and the glass's ε∞, which are VASP's.", "check_against_measurements": {"summary": "This method failed its check, against internal photoemission from one group on 12 channels and photoemission from seven groups on silicon. Between channels, a change in the insulator's conduction edge over the channel's valence edge was 0.68 eV off (root mean square), where 0.5 was allowed and predicting no change gives 0.70. A change of insulator was 0.69 eV off for electrons, against 0.64, and 0.87 for holes, against 0.92. Without silica, both were about twice as far off as predicting no change. Against internal photoemission, the conduction edges of insulators other than silica lay 0.5 eV too low on silicon, on average, and 0.5 eV too high on germanium. Barriers for holes were 0.7 eV too high on average, and Al₂O₃'s and HfO₂'s on silicon 0.9 to 2.3 eV too high. Nine of the alloy channels weren't compared, SiGe among them. The channel's gap, which the barrier for electrons subtracts, is unchecked, as are the density, the permittivity and the bonds.", "properties": {}}, "caveats": ["The potential feels no long-range field, and it sets where the ions near the interface end up, and so the interface's dipole. Melting eight pairs again in r²SCAN moved their mean barriers by up to 0.7 eV, and the standard errors leave that out.", "A stack has a gap if r²SCAN gives it over 0.3 eV at its one k-point. The others are averaged in, and the mean is unsound if they are the majority.", "By our own rule, a cell is partly crystallised if its cations' strongest Bragg peak is over half a perfect crystal's. Glassy ones have 0.15 to 0.4 of it, and some lie between.", "The hybrid's gaps of these glasses can miss those of real films by about 2 eV either way. Silica's is 9.9 eV against a measured 8.9 (Afanas'ev and Stesmans, 2000)."], "this_stack": {"electron_barrier_ev": 0.322, "hole_barrier_ev": 2.976, "r2scan_gap_at_one_k_point_ev": 1.042}, "mean_of_all_stacks": {"electron_barrier_ev": 0.323, "hole_barrier_ev": 2.976, "percent_with_a_gap": 100.0}, "partly_crystallised": false, "strongest_bragg_peak_of_the_cations": 0.199, "mean_atom_of_the_channel_faces": {"bonds_to_insulator_anions": 2.375, "bonds_to_insulator_cations": 0.438, "bonds_along_the_face": 0.0, "share_with_under_four_bonds": 0.0}, "largest_force_left_ev_angstrom": 0.683, "quench_ps": 13.8, "structure_from_learned_potential": {"lattice_angstrom": [[11.771, 0.0, 0.0], [0.0, 11.771, 0.0], [0.0, 0.0, 31.993]], "sites_fractional": [["Al", 0.0028, 0.9924, 0.4634], ["In", 0.2326, 0.2271, 0.464], ["Al", 0.9679, 0.4894, 0.4639], ["In", 0.2636, 0.7522, 0.4504], ["Al", 0.4576, 0.9904, 0.4623], ["In", 0.7772, 0.2821, 0.4584], ["Al", 0.5486, 0.5209, 0.4648], ["In", 0.7594, 0.7483, 0.4526], ["As", 0.1073, 0.3724, 0.4192], ["As", 0.3812, 0.1309, 0.4124], ["As", 0.1123, 0.8734, 0.4109], ["As", 0.402, 0.6144, 0.4164], ["As", 0.6139, 0.375, 0.4142], ["As", 0.8867, 0.1272, 0.4156], ["As", 0.6033, 0.8784, 0.4188], ["As", 0.8965, 0.6247, 0.4097], ["Al", 0.9995, 0.2492, 0.3693], ["In", 0.2499, 0.0008, 0.3674], ["Al", 0.0026, 0.7521, 0.3653], ["In", 0.2476, 0.4939, 0.3713], ["Al", 0.5003, 0.2525, 0.368], ["In", 0.7468, 0.0034, 0.3714], ["Al", 0.5015, 0.7505, 0.3688], ["In", 0.7498, 0.4994, 0.368], ["As", 0.1142, 0.125, 0.3219], ["As", 0.3858, 0.375, 0.3219], ["As", 0.1142, 0.625, 0.3219], ["As", 0.3858, 0.875, 0.3219], ["As", 0.6142, 0.125, 0.3219], ["As", 0.8858, 0.375, 0.3219], ["As", 0.6142, 0.625, 0.3219], ["As", 0.8858, 0.875, 0.3219], ["Al", 0.0, 0.0, 0.2759], ["In", 0.25, 0.25, 0.2759], ["Al", 0.0, 0.5, 0.2759], ["In", 0.25, 0.75, 0.2759], ["Al", 0.5, 0.0, 0.2759], ["In", 0.75, 0.25, 0.2759], ["Al", 0.5, 0.5, 0.2759], ["In", 0.75, 0.75, 0.2759], ["As", 0.1142, 0.375, 0.2299], ["As", 0.3858, 0.125, 0.2299], ["As", 0.1142, 0.875, 0.2299], ["As", 0.3858, 0.625, 0.2299], ["As", 0.6142, 0.375, 0.2299], ["As", 0.8858, 0.125, 0.2299], ["As", 0.6142, 0.875, 0.2299], ["As", 0.8858, 0.625, 0.2299], ["Al", 0.0, 0.25, 0.184], ["In", 0.25, 0.0, 0.184], ["Al", 0.0, 0.75, 0.184], ["In", 0.25, 0.5, 0.184], ["Al", 0.5, 0.25, 0.184], ["In", 0.75, 0.0, 0.184], ["Al", 0.5, 0.75, 0.184], ["In", 0.75, 0.5, 0.184], ["As", 0.1142, 0.125, 0.138], ["As", 0.3858, 0.375, 0.138], ["As", 0.1142, 0.625, 0.138], ["As", 0.3858, 0.875, 0.138], ["As", 0.6142, 0.125, 0.138], ["As", 0.8858, 0.375, 0.138], ["As", 0.6142, 0.625, 0.138], ["As", 0.8858, 0.875, 0.138], ["Al", 0.9957, 0.002, 0.0927], ["In", 0.2492, 0.2486, 0.0915], ["Al", 0.9942, 0.5054, 0.0937], ["In", 0.254, 0.7452, 0.0882], ["Al", 0.4965, 0.9988, 0.0934], ["In", 0.7449, 0.2595, 0.0905], ["Al", 0.5028, 0.4983, 0.0902], ["In", 0.7464, 0.7536, 0.0914], ["As", 0.1216, 0.3951, 0.0512], ["As", 0.3686, 0.1047, 0.047], ["As", 0.0956, 0.8669, 0.0476], ["As", 0.401, 0.6271, 0.0396], ["As", 0.5983, 0.3641, 0.0425], ["As", 0.8949, 0.1364, 0.046], ["As", 0.6057, 0.8762, 0.0482], ["As", 0.8696, 0.6127, 0.0459], ["Al", 0.0166, 0.2724, 0.0044], ["In", 0.2301, 0.9753, 0.9976], ["Al", 0.9823, 0.7399, 0.0019], ["In", 0.281, 0.4698, 0.0004], ["Al", 0.472, 0.2161, 0.9926], ["In", 0.7218, 0.0386, 0.0121], ["Al", 0.5118, 0.7538, 0.9843], ["In", 0.7102, 0.5181, 0.9961], ["O", 0.4074, 0.1216, 0.95], ["Ti", 0.7321, 0.5804, 0.5362], ["O", 0.0136, 0.1498, 0.8675], ["O", 0.5879, 0.1091, 0.6609], ["Ti", 0.7723, 0.6192, 0.878], ["Ti", 0.019, 0.4477, 0.7129], ["O", 0.8469, 0.4283, 0.4824], ["O", 0.9077, 0.9825, 0.619], ["O", 0.0524, 0.6569, 0.9654], ["O", 0.2701, 0.0885, 0.515], ["O", 0.4795, 0.015, 0.7225], ["Ti", 0.672, 0.2314, 0.6775], ["O", 0.5032, 0.0605, 0.5075], ["O", 0.0337, 0.1895, 0.622], ["O", 0.36, 0.3604, 0.7753], ["Ti", 0.2628, 0.7217, 0.569], ["O", 0.8992, 0.5113, 0.7415], ["Ti", 0.5346, 0.0221, 0.9393], ["Ti", 0.4036, 0.4042, 0.545], ["Ti", 0.2627, 0.4185, 0.8918], ["O", 0.2461, 0.9598, 0.7397], ["Ti", 0.9296, 0.8173, 0.8657], ["O", 0.3101, 0.624, 0.6667], ["O", 0.6668, 0.344, 0.6406], ["Ti", 0.2752, 0.9903, 0.6083], ["O", 0.1146, 0.4183, 0.756], ["Ti", 0.7502, 0.8172, 0.9499], ["O", 0.3132, 0.8838, 0.565], ["O", 0.5606, 0.0302, 0.884], ["O", 0.5875, 0.9134, 0.6106], ["Ti", 0.8671, 0.1806, 0.8523], ["Ti", 0.8935, 0.1516, 0.7097], ["O", 0.4741, 0.9681, 0.807], ["O", 0.8785, 0.8283, 0.8146], ["O", 0.5727, 0.2645, 0.7266], ["O", 0.9384, 0.1183, 0.5478], ["Ti", 0.6322, 0.0333, 0.8322], ["Ti", 0.1531, 0.6926, 0.669], ["O", 0.128, 0.528, 0.6813], ["O", 0.6862, 0.4194, 0.783], ["O", 0.622, 0.6053, 0.8785], ["O", 0.979, 0.677, 0.8789], ["O", 0.0506, 0.5271, 0.5068], ["O", 0.0309, 0.46, 0.9014], ["Ti", 0.7588, 0.4773, 0.6252], ["O", 0.3741, 0.0936, 0.592], ["O", 0.6534, 0.6883, 0.563], ["O", 0.7776, 0.0532, 0.8534], ["O", 0.9211, 0.3435, 0.9726], ["Ti", 0.5402, 0.9043, 0.7566], ["O", 0.262, 0.8214, 0.9691], ["Ti", 0.6697, 0.2823, 0.5659], ["O", 0.6178, 0.1675, 0.8066], ["O", 0.2177, 0.0537, 0.6599], ["O", 0.3478, 0.4384, 0.6021], ["O", 0.3925, 0.9183, 0.657], ["O", 0.2092, 0.4587, 0.841], ["O", 0.3587, 0.2796, 0.5111], ["Ti", 0.7693, 0.5448, 0.7703], ["Ti", 0.8376, 0.8893, 0.7618], ["O", 0.0779, 0.1219, 0.4793], ["O", 0.5825, 0.4757, 0.953], ["O", 0.3615, 0.8829, 0.884], ["Ti", 0.2274, 0.933, 0.5197], ["Ti", 0.294, 0.7449, 0.7609], ["O", 0.154, 0.0269, 0.5758], ["Ti", 0.6896, 0.716, 0.6914], ["O", 0.402, 0.6858, 0.5893], ["O", 0.8182, 0.7849, 0.7232], ["O", 0.358, 0.3133, 0.979], ["O", 0.63, 0.877, 0.7045], ["O", 0.3373, 0.9077, 0.4745], ["O", 0.7857, 0.7784, 0.8942], ["O", 0.7813, 0.2633, 0.7233], ["O", 0.3955, 0.4069, 0.6889], ["O", 0.5394, 0.7246, 0.6627], ["O", 0.2763, 0.4794, 0.5248], ["Ti", 0.8586, 0.1258, 0.5981], ["Ti", 0.1272, 0.1913, 0.667], ["Ti", 0.9362, 0.8409, 0.6305], ["O", 0.8799, 0.8234, 0.977], ["Ti", 0.4189, 0.3007, 0.728], ["O", 0.8491, 0.6984, 0.512], ["O", 0.1774, 0.7581, 0.7198], ["O", 0.678, 0.9217, 0.7877], ["O", 0.0674, 0.9209, 0.5103], ["Ti", 0.1359, 0.4517, 0.5428], ["O", 0.4419, 0.786, 0.7511], ["O", 0.8321, 0.0375, 0.7376], ["O", 0.8015, 0.5902, 0.824], ["O", 0.215, 0.6889, 0.8972], ["O", 0.8086, 0.5273, 0.9238], ["O", 0.8491, 0.5725, 0.5822], ["O", 0.685, 0.4524, 0.5681], ["Ti", 0.2611, 0.2, 0.9486], ["Ti", 0.5129, 0.5479, 0.9139], ["O", 0.1231, 0.291, 0.5373], ["O", 0.6976, 0.9594, 0.9508], ["O", 0.2886, 0.5964, 0.7717], ["O", 0.219, 0.4965, 0.9389], ["O", 0.2278, 0.0432, 0.8424], ["O", 0.1545, 0.6092, 0.5782], ["O", 0.2241, 0.7534, 0.5145], ["O", 0.0057, 0.2956, 0.6915], ["Ti", 0.5524, 0.9604, 0.6638], ["O", 0.0459, 0.0895, 0.7081], ["Ti", 0.0948, 0.9343, 0.7182], ["O", 0.227, 0.7843, 0.6263], ["O", 0.2374, 0.2655, 0.8993], ["O", 0.1382, 0.2165, 0.982], ["Ti", 0.3996, 0.7386, 0.6429], ["O", 0.2633, 0.8149, 0.8089], ["O", 0.4403, 0.6721, 0.9412], ["O", 0.5081, 0.2727, 0.5653], ["O", 0.6651, 0.6025, 0.4815], ["O", 0.6977, 0.2572, 0.5149], ["O", 0.7825, 0.79, 0.6379], ["O", 0.1938, 0.0502, 0.9353], ["O", 0.0008, 0.6673, 0.645], ["O", 0.8905, 0.448, 0.6566], ["O", 0.4831, 0.8852, 0.9586], ["O", 0.0358, 0.9197, 0.8823], ["Ti", 0.9967, 0.616, 0.593], ["O", 0.9837, 0.7773, 0.5776], ["Ti", 0.2882, 0.454, 0.6525], ["Ti", 0.3348, 0.9352, 0.8332], ["O", 0.6552, 0.7079, 0.9731], ["O", 0.4119, 0.4512, 0.8893], ["Ti", 0.0862, 0.1389, 0.5377], ["O", 0.8391, 0.2388, 0.8009], ["O", 0.0014, 0.9051, 0.7574], ["O", 0.4994, 0.4804, 0.5135], ["Ti", 0.9093, 0.836, 0.5255], ["Ti", 0.3223, 0.7748, 0.9227], ["O", 0.6716, 0.6326, 0.7387], ["Ti", 0.9694, 0.342, 0.6252], ["Ti", 0.241, 0.4558, 0.7861], ["O", 0.7869, 0.8891, 0.5546], ["O", 0.7087, 0.5856, 0.657], ["Ti", 0.9025, 0.3995, 0.9209], ["O", 0.8508, 0.3023, 0.5935], ["O", 0.8319, 0.2935, 0.8885], ["O", 0.7145, 0.1348, 0.5851], ["Ti", 0.1206, 0.048, 0.8831], ["O", 0.3212, 0.1846, 0.7149], ["O", 0.0481, 0.8595, 0.6702], ["O", 0.2036, 0.3183, 0.6541], ["Ti", 0.7017, 0.2703, 0.7745], ["Ti", 0.3316, 0.0333, 0.7036], ["O", 0.0432, 0.4479, 0.5941], ["Ti", 0.4192, 0.1507, 0.5396], ["O", 0.8186, 0.1551, 0.6602], ["Ti", 0.0907, 0.6075, 0.9153], ["Ti", 0.6932, 0.8186, 0.5909], ["O", 0.8816, 0.9009, 0.4737], ["O", 0.5972, 0.1354, 0.98]]}, "structure_after_r2scan": {"lattice_angstrom": [[11.771, 0.0, 0.0], [0.0, 11.771, 0.0], [0.0, 0.0, 31.993]], "sites_fractional": [["Al", 0.0075, 0.9906, 0.4601], ["In", 0.2361, 0.2298, 0.4602], ["Al", 0.9515, 0.541, 0.482], ["In", 0.2656, 0.7485, 0.4461], ["Al", 0.4629, 0.9897, 0.4605], ["In", 0.7883, 0.2964, 0.461], ["Al", 0.5555, 0.5267, 0.4635], ["In", 0.7567, 0.7513, 0.4491], ["As", 0.1129, 0.3746, 0.4191], ["As", 0.3868, 0.1316, 0.4118], ["As", 0.1166, 0.8733, 0.4084], ["As", 0.4081, 0.6135, 0.4148], ["As", 0.6213, 0.3769, 0.4151], ["As", 0.8891, 0.1333, 0.4171], ["As", 0.6049, 0.8821, 0.4165], ["As", 0.8996, 0.6235, 0.4113], ["Al", 0.0034, 0.2523, 0.3694], ["In", 0.2541, 0.0044, 0.3664], ["Al", 0.0023, 0.7507, 0.3652], ["In", 0.2489, 0.4938, 0.3707], ["Al", 0.5047, 0.2548, 0.3679], ["In", 0.7509, 0.0082, 0.3708], ["Al", 0.5027, 0.7519, 0.3676], ["In", 0.753, 0.5005, 0.3676], ["As", 0.1142, 0.125, 0.3219], ["As", 0.3858, 0.375, 0.3219], ["As", 0.1142, 0.625, 0.3219], ["As", 0.3858, 0.875, 0.3219], ["As", 0.6142, 0.125, 0.3219], ["As", 0.8858, 0.375, 0.3219], ["As", 0.6142, 0.625, 0.3219], ["As", 0.8858, 0.875, 0.3219], ["Al", 0.0, 0.0, 0.2759], ["In", 0.25, 0.25, 0.2759], ["Al", 0.0, 0.5, 0.2759], ["In", 0.25, 0.75, 0.2759], ["Al", 0.5, 0.0, 0.2759], ["In", 0.75, 0.25, 0.2759], ["Al", 0.5, 0.5, 0.2759], ["In", 0.75, 0.75, 0.2759], ["As", 0.1142, 0.375, 0.2299], ["As", 0.3858, 0.125, 0.2299], ["As", 0.1142, 0.875, 0.2299], ["As", 0.3858, 0.625, 0.2299], ["As", 0.6142, 0.375, 0.2299], ["As", 0.8858, 0.125, 0.2299], ["As", 0.6142, 0.875, 0.2299], ["As", 0.8858, 0.625, 0.2299], ["Al", 0.0, 0.25, 0.184], ["In", 0.25, 0.0, 0.184], ["Al", 0.0, 0.75, 0.184], ["In", 0.25, 0.5, 0.184], ["Al", 0.5, 0.25, 0.184], ["In", 0.75, 0.0, 0.184], ["Al", 0.5, 0.75, 0.184], ["In", 0.75, 0.5, 0.184], ["As", 0.1142, 0.125, 0.138], ["As", 0.3858, 0.375, 0.138], ["As", 0.1142, 0.625, 0.138], ["As", 0.3858, 0.875, 0.138], ["As", 0.6142, 0.125, 0.138], ["As", 0.8858, 0.375, 0.138], ["As", 0.6142, 0.625, 0.138], ["As", 0.8858, 0.875, 0.138], ["Al", 0.9992, 0.0004, 0.0911], ["In", 0.2492, 0.248, 0.092], ["Al", 0.9968, 0.5056, 0.0935], ["In", 0.2562, 0.7433, 0.0889], ["Al", 0.4974, 0.9974, 0.0929], ["In", 0.7495, 0.2511, 0.0918], ["Al", 0.5023, 0.4995, 0.0903], ["In", 0.749, 0.7506, 0.0915], ["As", 0.1224, 0.3941, 0.0501], ["As", 0.3697, 0.1055, 0.0464], ["As", 0.102, 0.864, 0.0459], ["As", 0.407, 0.6327, 0.0399], ["As", 0.5949, 0.3524, 0.0455], ["As", 0.9008, 0.1403, 0.043], ["As", 0.613, 0.8788, 0.0475], ["As", 0.8767, 0.6157, 0.0448], ["Al", 0.008, 0.2904, 0.0007], ["In", 0.2424, 0.9725, 0.9973], ["Al", 0.9888, 0.7411, 0.9984], ["In", 0.2845, 0.4749, 0.0019], ["Al", 0.4724, 0.2158, 0.9927], ["In", 0.7277, 0.0403, 0.01], ["Al", 0.5299, 0.7738, 0.9841], ["In", 0.7465, 0.4688, 0.006], ["O", 0.4133, 0.1313, 0.9477], ["Ti", 0.7466, 0.5512, 0.5327], ["O", 0.0335, 0.1314, 0.8642], ["O", 0.5999, 0.0991, 0.6558], ["Ti", 0.7709, 0.6313, 0.869], ["Ti", 0.0296, 0.4428, 0.7139], ["O", 0.8383, 0.4499, 0.495], ["O", 0.9169, 0.9708, 0.614], ["O", 0.0543, 0.656, 0.9604], ["O", 0.2722, 0.0807, 0.5148], ["O", 0.4944, 0.0148, 0.7216], ["Ti", 0.6789, 0.221, 0.6756], ["O", 0.5038, 0.0507, 0.5082], ["O", 0.0457, 0.1682, 0.6287], ["O", 0.3657, 0.3611, 0.7638], ["Ti", 0.2807, 0.7197, 0.5649], ["O", 0.9078, 0.5075, 0.7396], ["Ti", 0.5397, 0.0345, 0.9376], ["Ti", 0.4095, 0.3924, 0.5379], ["Ti", 0.2996, 0.426, 0.8923], ["O", 0.2644, 0.9492, 0.7372], ["Ti", 0.96, 0.8062, 0.8633], ["O", 0.3149, 0.6146, 0.6575], ["O", 0.6878, 0.3301, 0.6376], ["Ti", 0.2747, 0.9727, 0.6058], ["O", 0.1245, 0.4259, 0.7585], ["Ti", 0.7671, 0.8325, 0.9441], ["O", 0.3267, 0.8809, 0.5591], ["O", 0.5695, 0.0367, 0.8804], ["O", 0.6001, 0.8955, 0.6069], ["Ti", 0.887, 0.1662, 0.8528], ["Ti", 0.9057, 0.1452, 0.7107], ["O", 0.493, 0.9624, 0.8047], ["O", 0.9083, 0.8366, 0.8129], ["O", 0.5638, 0.2683, 0.7144], ["O", 0.9529, 0.1168, 0.5478], ["Ti", 0.6443, 0.03, 0.8306], ["Ti", 0.161, 0.6885, 0.6613], ["O", 0.1366, 0.5265, 0.6806], ["O", 0.7033, 0.4163, 0.7835], ["O", 0.6223, 0.6261, 0.8765], ["O", 0.0087, 0.6654, 0.8708], ["O", 0.0556, 0.53, 0.5224], ["O", 0.0409, 0.4501, 0.9026], ["Ti", 0.7884, 0.4598, 0.6235], ["O", 0.3736, 0.083, 0.5923], ["O", 0.6766, 0.6708, 0.5612], ["O", 0.7917, 0.0449, 0.8517], ["O", 0.8982, 0.3717, 0.9752], ["Ti", 0.558, 0.8997, 0.7533], ["O", 0.2635, 0.8275, 0.9622], ["Ti", 0.6683, 0.2715, 0.5656], ["O", 0.6332, 0.1646, 0.8034], ["O", 0.2198, 0.0257, 0.6602], ["O", 0.3093, 0.4171, 0.5884], ["O", 0.41, 0.9086, 0.6563], ["O", 0.2504, 0.4621, 0.84], ["O", 0.3689, 0.2672, 0.5065], ["Ti", 0.7733, 0.5445, 0.7649], ["Ti", 0.853, 0.8779, 0.7603], ["O", 0.0847, 0.1195, 0.4766], ["O", 0.6341, 0.4926, 0.9559], ["O", 0.3924, 0.8596, 0.8803], ["Ti", 0.2366, 0.9237, 0.5147], ["Ti", 0.3082, 0.7487, 0.7566], ["O", 0.1562, 0.0134, 0.5751], ["Ti", 0.7008, 0.7015, 0.6869], ["O", 0.4216, 0.6833, 0.5853], ["O", 0.8208, 0.7666, 0.7242], ["O", 0.3572, 0.3153, 0.981], ["O", 0.6423, 0.8698, 0.7005], ["O", 0.3422, 0.9042, 0.4705], ["O", 0.8133, 0.7794, 0.8899], ["O", 0.7811, 0.2484, 0.7243], ["O", 0.3854, 0.4004, 0.6739], ["O", 0.5532, 0.7088, 0.6601], ["O", 0.2857, 0.4673, 0.5125], ["Ti", 0.8794, 0.1236, 0.5989], ["Ti", 0.144, 0.1717, 0.6719], ["Ti", 0.9498, 0.8276, 0.6232], ["O", 0.8928, 0.8335, 0.9746], ["Ti", 0.4147, 0.3001, 0.7154], ["O", 0.8836, 0.6735, 0.5059], ["O", 0.1981, 0.7564, 0.7121], ["O", 0.6935, 0.9142, 0.7856], ["O", 0.072, 0.9201, 0.5073], ["Ti", 0.1689, 0.4356, 0.5463], ["O", 0.4575, 0.7825, 0.7473], ["O", 0.8512, 0.0284, 0.7399], ["O", 0.7972, 0.6181, 0.8139], ["O", 0.2334, 0.676, 0.8949], ["O", 0.8192, 0.5184, 0.9023], ["O", 0.8684, 0.5511, 0.5791], ["O", 0.6984, 0.4356, 0.5683], ["Ti", 0.2596, 0.2142, 0.9477], ["Ti", 0.546, 0.5614, 0.9212], ["O", 0.1394, 0.2818, 0.5373], ["O", 0.7076, 0.9731, 0.9468], ["O", 0.3023, 0.5995, 0.7664], ["O", 0.232, 0.4936, 0.9375], ["O", 0.2546, 0.0315, 0.8463], ["O", 0.1846, 0.6072, 0.5815], ["O", 0.2282, 0.7472, 0.5114], ["O", 0.0171, 0.2836, 0.6991], ["Ti", 0.5682, 0.9496, 0.6586], ["O", 0.0583, 0.0768, 0.7094], ["Ti", 0.1139, 0.9185, 0.7116], ["O", 0.2481, 0.79, 0.6217], ["O", 0.267, 0.2745, 0.8969], ["O", 0.1198, 0.2499, 0.9685], ["Ti", 0.4137, 0.7282, 0.6392], ["O", 0.2768, 0.8132, 0.8056], ["O", 0.4558, 0.6785, 0.9459], ["O", 0.5074, 0.2655, 0.5645], ["O", 0.6713, 0.6086, 0.4805], ["O", 0.7019, 0.252, 0.5144], ["O", 0.7994, 0.7769, 0.6335], ["O", 0.1996, 0.06, 0.9373], ["O", 0.0175, 0.6581, 0.6357], ["O", 0.9164, 0.4373, 0.6584], ["O", 0.4872, 0.9033, 0.9594], ["O", 0.0647, 0.9028, 0.8856], ["Ti", 0.0168, 0.6031, 0.5813], ["O", 0.0045, 0.7685, 0.5707], ["Ti", 0.2679, 0.4497, 0.6434], ["Ti", 0.3576, 0.924, 0.8324], ["O", 0.6662, 0.7349, 0.9647], ["O", 0.4481, 0.4588, 0.8983], ["Ti", 0.0996, 0.1288, 0.5344], ["O", 0.8642, 0.2397, 0.8028], ["O", 0.0157, 0.8812, 0.7477], ["O", 0.5151, 0.4719, 0.5116], ["Ti", 0.9276, 0.8234, 0.5195], ["Ti", 0.335, 0.7652, 0.9211], ["O", 0.668, 0.6134, 0.7316], ["Ti", 0.0064, 0.3337, 0.6296], ["Ti", 0.2586, 0.4598, 0.7835], ["O", 0.8022, 0.8684, 0.5482], ["O", 0.7339, 0.5712, 0.6536], ["Ti", 0.9065, 0.3989, 0.9173], ["O", 0.8877, 0.2971, 0.5974], ["O", 0.8527, 0.2709, 0.8917], ["O", 0.734, 0.1358, 0.5853], ["Ti", 0.1407, 0.0356, 0.8843], ["O", 0.3164, 0.1771, 0.7037], ["O", 0.0609, 0.8448, 0.6636], ["O", 0.1849, 0.3171, 0.6525], ["Ti", 0.729, 0.2668, 0.7782], ["Ti", 0.3491, 0.0203, 0.7003], ["O", 0.0742, 0.4443, 0.5981], ["Ti", 0.418, 0.1391, 0.5398], ["O", 0.8309, 0.1409, 0.6621], ["Ti", 0.105, 0.5981, 0.913], ["Ti", 0.7094, 0.8018, 0.5861], ["O", 0.8906, 0.8886, 0.4687], ["O", 0.6006, 0.1402, 0.9796]]}, "definitions": "The barrier for holes is the channel's valence edge less the insulator's, and that for electrons is the insulator's conduction edge less the channel's. By our own rule, the glass's valence edge passes over one filled level for every 20 anions, which in oxides usually puts it 0.2 to 0.7 eV under the highest, and with nitrogen can put it further. Its conduction edge passes over up to as many empty levels that are spread over fewer than ten atoms.", "run_times": ["r²SCAN and HSE06 on the channel's crystal in our DFT code (8 atoms): 322 s on 16 vCPUs (Intel Xeon).", "melt, quench and vibrations of the glass with PET-MAD, 6 runs (105 atoms): 1,273 to 3,228 s each on 4 vCPUs (AMD EPYC, Intel Xeon).", "r²SCAN relaxation of the glass in our DFT code, 6 runs (105 atoms): 143 to 1,404 s each on 16 vCPUs (AMD EPYC, Intel Xeon).", "levels of the glass in our DFT code, once with HSE06 and twice with dielectric-dependent PBE0, 6 runs (105 atoms): 282 to 732 s each on 16 vCPUs (AMD EPYC).", "melt and quench of the insulator on the channel with PET-MAD, 10 runs (244 atoms): 1,185 to 1,393 s each on 16 vCPUs (AMD EPYC).", "r²SCAN relaxation of the stack in our DFT code, 10 runs (244 atoms): 188 to 841 s each on 16 vCPUs (AMD EPYC, Intel Xeon)."]}